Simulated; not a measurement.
{"formula": "CrVO3", "space_group": "R-3", "property": "phonon spectrum", "method": {"name": "harmonic phonons by finite displacements in r²SCAN+U", "program": "The DFT code for the forces and phonopy 4.13 for the interpolation, with our own scripts for the force constants and sums", "known_error": "In our tests of r²SCAN on magnetic insulators, mostly with a U, the highest optical frequency at Γ, without any longitudinal shift, was typically 1% from the measured one and at worst 35% (17 crystals), and the entropy, which lacks the spins' part, up to 22% too low (4)."}, "notes": ["The force constants are from frozen waves at 4 distinct wavevectors, on a superlattice that is at least 9 Å across.", "The LO–TO splitting is from Born charges and ε∞ found by perturbation theory with PBEsol+U, on the crystal as relaxed in PBEsol+U, with a U of 2.8 eV on Cr and 2.4 eV on V, so the longitudinal modes and the highest frequency are less sure than the rest.", "The optical frequencies at Γ are without the shift of the longitudinal modes.", "On a superlattice under 10 Å across the displacements may be off by 5% or more, since it has few of the long waves on which they rest.", "The sums over the modes are given whether or not the crystal survives to each temperature, and leave out anharmonicity, thermal expansion and the spins' part.", "An instability between the calculated wavevectors could be missed, as could a weak one to a uniform strain.", "The Debye temperature is that of a Debye spectrum with the same mean frequency, and can lie far from the usual one, which rests on the sound waves.", "The dispersion's lines are in the reciprocal axes of the conventional cell, and run from Γ up to the wave that doubles the primitive cell. A point with * is interpolated, which is least sure for the lowest branches, and can make a real mode imaginary. At ζ = 0 the longitudinal modes have their shift for that direction. On a superlattice under 10 Å across, a low mode with * can be off by half or more, as one was in our test of HfVGe.", "Wavevectors q are in the reciprocal axes of the conventional cell.", "The remaining notes are on the crystal's structure and ground state.", "In our tests on oxides, the gap in r²SCAN with a U missed measured ones by 0.5 eV on average, and was about as often too wide as too narrow.", "r²SCAN+U can choose the wrong magnetic order, or give one to a crystal that really has none."], "values": {"has_imaginary_modes": false, "highest_frequency_cm-1": 688, "optical_frequencies_at_gamma_cm-1": [235, 289, 289, 298, 298, 305, 335, 335, 358, 374, 374, 384, 384, 426, 434, 473, 473, 502, 502, 503, 531, 557, 557, 589, 589, 602, 668], "highest_longitudinal_frequency_at_gamma_cm-1": 671, "frequencies_at_zone_boundary_cm-1": {"q = (0, 1/2, 1)": [150, 182, 212, 220, 232, 243, 246, 256, 282, 310, 349, 362, 370, 370, 401, 407, 424, 425, 463, 497, 505, 515, 539, 545, 550, 559, 614, 632, 637, 658], "q = (1/2, 0, 1/2)": [166, 168, 180, 185, 234, 236, 292, 302, 321, 336, 336, 341, 361, 370, 380, 390, 407, 433, 467, 469, 503, 509, 537, 548, 550, 570, 620, 632, 656, 664], "q = (0, 0, 3/2)": [166, 166, 185, 185, 219, 250, 296, 310, 327, 327, 329, 329, 367, 367, 400, 400, 400, 414, 480, 480, 504, 504, 546, 546, 564, 591, 591, 592, 682, 688]}, "dispersion_cm-1": {"(ζ, 0, 0)": {"ζ = 0": [0, 0, 0, 235, 289, 289, 298, 299, 305, 335, 335, 358, 374, 374, 384, 395, 426, 434, 473, 473, 502, 503, 531, 552, 557, 589, 589, 602, 655, 668], "ζ = 3/4*": [141, 142, 214, 219, 234, 235, 265, 298, 307, 323, 341, 347, 366, 379, 381, 400, 412, 427, 473, 487, 500, 517, 534, 552, 557, 573, 601, 613, 663, 671], "ζ = 3/2": [150, 182, 212, 220, 232, 243, 246, 256, 282, 310, 349, 362, 370, 370, 401, 407, 424, 425, 463, 497, 505, 515, 539, 545, 550, 559, 614, 632, 637, 658]}, "(ζ, ζ, 0)": {"ζ = 0": [0, 0, 0, 235, 289, 289, 298, 299, 305, 335, 335, 358, 374, 374, 384, 395, 426, 434, 473, 473, 502, 503, 531, 552, 557, 589, 589, 602, 655, 668], "ζ = 1/3*": [175, 180, 190, 196, 212, 238, 261, 282, 324, 328, 345, 346, 363, 373, 382, 397, 412, 436, 469, 493, 499, 506, 532, 534, 553, 560, 628, 637, 651, 656], "ζ = 1/2": [150, 182, 212, 220, 232, 243, 246, 256, 282, 310, 349, 362, 370, 370, 401, 407, 424, 425, 463, 497, 505, 515, 539, 545, 550, 559, 614, 632, 637, 658]}, "(0, 0, ζ)": {"ζ = 0": [0, 0, 0, 235, 289, 289, 298, 298, 305, 335, 335, 374, 374, 384, 384, 392, 428, 434, 473, 473, 502, 502, 531, 557, 557, 589, 589, 600, 668, 671], "ζ = 3/4*": [92, 92, 151, 234, 249, 249, 293, 301, 301, 349, 349, 365, 365, 373, 395, 395, 395, 435, 474, 474, 504, 504, 545, 551, 551, 591, 591, 598, 676, 680], "ζ = 3/2": [166, 166, 185, 185, 219, 250, 296, 310, 327, 327, 329, 329, 367, 367, 400, 400, 400, 414, 480, 480, 504, 504, 546, 546, 564, 591, 591, 592, 682, 688]}}, "density_of_states": {"bin_width_cm-1": 40, "percent_of_modes": [0, 0, 1, 3, 5, 8, 6, 7, 10, 11, 8, 5, 8, 11, 4, 6, 7, 0]}, "mean_frequency_cm-1": 405, "mean_frequency_by_element_cm-1": {"Cr": 313, "V": 297, "O": 471}, "debye_temperature_of_the_mean_frequency_K": 777, "widest_gap_cm-1": 23, "branch_groups": [{"branches": 18, "range_cm-1": [0, 440], "kinetic_energy_percent": {"O": 40, "V": 31, "Cr": 29}}, {"branches": 12, "range_cm-1": [463, 688], "kinetic_energy_percent": {"O": 90}}], "zero_point_energy_meV_per_atom": 75.3, "vibrational_free_energy_meV_per_atom": {"50 K": 75, "100 K": 75, "200 K": 70, "298 K": 58, "600 K": -11, "1000 K": -157}, "vibrational_entropy_J_per_K_mol_atoms": {"50 K": 0.3, "100 K": 1.9, "200 K": 7.9, "298 K": 14.2, "600 K": 28.8, "1000 K": 40.9}, "isochoric_heat_capacity_J_per_K_mol_atoms": {"50 K": 0.8, "100 K": 4.7, "200 K": 13.2, "298 K": 18.1, "600 K": 22.9, "1000 K": 24.2}, "isochoric_specific_heat_at_298_K_J_per_g_K": 0.599, "mean_on_site_force_constant_N_per_m": {"Cr": 345, "V": 303, "O": 226}, "rms_displacement_along_one_axis_at_298_K_Å": {"Cr": 0.053, "V": 0.055, "O": 0.065}, "rms_displacement_along_one_axis_at_0_K_Å": {"Cr": 0.035, "V": 0.036, "O": 0.05}, "rms_displacement_by_axis_at_298_K_Å": {"Cr": {"c": 0.053, "perpendicular to c": 0.053}, "V": {"c": 0.057, "perpendicular to c": 0.054}, "O": {"c": 0.067, "perpendicular to c": 0.064}}}, "structure": {"cell": {"a": 4.991, "c": 13.812}, "sites": [["Cr", "6c", 0, 0, 0.1531], ["V", "6c", 0, 0, 0.3504], ["O", "18f", 0.001, 0.3064, 0.7511]], "relaxed_in": "r²SCAN+U (U = 1 eV on Cr and 1 eV on V)", "starting_structure": "a calculated one from the Open Quantum Materials Database"}, "ground_state": {"method": "r²SCAN+U", "program": "dft", "energy_above_hull_meV_per_atom": 1, "magnetic_order": "antiferromagnetic"}, "notes_on_the_results": {"notes": ["The zone's boundary is listed only where a wave doubles the cell. The softest mode there has 38% of its kinetic energy on V, 36% on Cr and 26% on O.", "The forces are those of its calculated antiferromagnetic order at 0 K."]}, "run_times": {"this_property": ["r²SCAN+U single point, 48 runs (spin-polarised): from 38 s (20 atoms, 144 k-points) to 2.1 min (40 atoms, 72 k-points) on 16 vCPUs (AMD EPYC), summing to 68 min.", "PBEsol+U single point, 4 runs (20 atoms, spin-polarised): from 8 s (32 k-points, light settings) to 12 s (49 k-points) on 4 vCPUs (AMD EPYC), summing to 40 s.", "PBEsol+U single point (20 atoms, 242 k-points, spin-polarised): 11 s on 16 vCPUs (AMD EPYC).", "PBEsol+U search for the lowest filling of the orbitals, 2 runs (20 atoms, 16 k-points, spin-polarised, light settings): 4 to 50 s each on 4 vCPUs (AMD EPYC).", "PBEsol+U relaxation (20 atoms, 49 k-points, spin-polarised, 5 steps): 10 s on 16 vCPUs (AMD EPYC).", "PBEsol+U single point with band energies, 2 runs (20 atoms, 242 k-points, spin-polarised): 10 s (bands at 18 k-points) and 16 s (bands at 68 k-points) on 16 vCPUs (AMD EPYC).", "PBEsol+U DFPT permittivity and Born charges with their ground state (20 atoms, 196 k-points, further k-points of its own for the field's response, spin-polarised): 43 s on 16 vCPUs (AMD EPYC).", "phonopy, phonon spectrum and thermal properties from given force constants (10 atoms): 5 s on 4 vCPUs (Intel Xeon).", "phonopy, phonon density of states from given force constants (10 atoms): 3 s on 4 vCPUs (Intel Xeon).", "phonopy, phonon dispersion from given force constants (10 atoms): 1 s on 4 vCPUs (Intel Xeon).", "Together these used 19 vCPU-hours."]}}